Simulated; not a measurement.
{"formula": "Nb3CoAl3Ge2", "space_group": "P-62m", "property": "electric field gradients and quadrupole couplings", "method": {"name": "r²SCAN", "program": "dft", "known_error": "In our tests on 74 crystals, 83 quadrupole couplings of various elements lay typically 10% from the measured ones, and within 25% four times in five, though small ones can be far off."}, "notes": ["The gradients are for atoms at rest. Vzz is the tensor's principal value of largest size. A coupling is the size of eQVzz/h, for the isotope's tabulated quadrupole moment Q (Stone, IAEA, INDC(NDS)-0833, 2021).", "The remaining notes are on the crystal's structure and ground state.", "r²SCAN puts the magnetic metals Cr, Fe and Co too low in energy beside many of their compounds, so one that has been made can seem unstable, most of all where that element is among its competing phases."], "caution": "Some of these results are doubtful; see the notes after them.", "values": {"sites": {"Nb": {"Vzz_1e21_V_per_m2": -2.56, "asymmetry": 0.45, "isotope": "93Nb", "quadrupole_coupling_size_MHz": 19.8, "highest_NQR_line_MHz": 3.25}, "Co": {"Vzz_1e21_V_per_m2": -2.93, "asymmetry": 0.0, "isotope": "59Co", "quadrupole_coupling_size_MHz": 29.7, "highest_NQR_line_MHz": 6.37}, "Al": {"Vzz_1e21_V_per_m2": -1.79, "asymmetry": 0.13, "Vzz_axis": "along c", "isotope": "27Al", "quadrupole_coupling_size_MHz": 6.35, "highest_NQR_line_MHz": 1.9}, "Ge": {"Vzz_1e21_V_per_m2": -3.92, "asymmetry": 0.0, "isotope": "73Ge", "quadrupole_coupling_size_MHz": 18.6, "highest_NQR_line_MHz": 3.09}}}, "structure": {"cell": {"a": 6.629, "c": 3.58}, "sites": [["Nb", "3f", 0.399, 0, 0], ["Co", "1a", 0, 0, 0], ["Al", "3g", 0.7598, 0, 0.5], ["Ge", "2d", "1/3", "2/3", 0.5]], "relaxed_in": "r²SCAN", "starting_structure": "a calculated one from the Alexandria database"}, "ground_state": {"method": "r²SCAN", "program": "dft", "energy_above_hull_meV_per_atom": 99, "magnetic_order": "none"}, "notes_on_the_results": {"notes": ["By Löwdin's projections, Al's p orbital along the axis of Vzz holds 0.85 electrons, and the two across it 0.70 each on average. These counts move charge from anions to cations, so they compare only between sites with like neighbours, and to about 0.03 electron. In our tests an imbalance of under 0.2 electron followed the gradient poorly.", "At Nb, Co and Ge, a coarser mesh of k-points may change the gradient by up to a quarter, or by 0.04 × 10²¹ V/m² where it is small."]}, "run_times": {"this_property": ["r²SCAN single point with electric field gradients (9 atoms, 3,381 k-points): 17 s on 16 vCPUs (AMD EPYC).", "r²SCAN single point with electric field gradients (9 atoms, 1,800 k-points): 40 s on 4 vCPUs (AMD EPYC).", "r²SCAN single point (9 atoms, 896 k-points): 31 s on 4 vCPUs (Intel Xeon).", "Together these used 9.3 vCPU-minutes."]}}